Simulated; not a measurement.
{"formula": "Mg2ZnTe3", "space_group": "Cc", "property": "lattice thermal conductivity", "of": {"temperature_K": 600}, "method": {"name": "the phonons' Boltzmann equation with three-phonon, four-phonon and isotope scattering, and wave-like tunnelling between branches, on forces from r²SCAN+rVV10", "program": "The DFT code, phono3py 4.13 and FourPhonon 1.3, with our own scripts for the force constants", "known_error": "In our tests near 300 K, some in PBEsol, crystals that were too anharmonic for this method or had imaginary modes came out at 0.3 to 4 times the measured value."}, "notes": ["Mg and Zn are ordered here on sites with like surroundings, over which a real sample may mix them at random. The conductivity is the ordered model's. Scattering by disorder is left out, so the disordered alloy's may be several times lower, above all where it mixes unlike masses.", "This cell is nearly made up of copies of a smaller one, whose branches it folds together, so tunnelling's share isn't settled. In our test, on structures that a learned potential relaxed and with its forces, practically pure MgO, Si and AlN in cells of 16 to 64 atoms got 11 to 25% less conductivity than in their own cells, and up to 22% of it counted as tunnelling, against under 1%.", "An element's sites are numbered in the order in which the structure lists them.", "Wavevectors q are in the reciprocal axes of the conventional cell.", "The values leave out spin–orbit coupling.", "The remaining notes are on the crystal's structure and ground state.", "The gap in r²SCAN+rVV10 is typically 20 to 30% too narrow, by our tests.", "With spin–orbit coupling a gap in r²SCAN+rVV10 is usually too narrow, so it needn't be nearer the real one than the gap without."], "caution": "Some of these results are doubtful; see the notes after them.", "structure": {"cell": {"a": 7.737, "b": 13.444, "c": 7.714, "beta": 109.17}, "sites": [["Mg", "4a", 0, 0.0841, 0], ["Mg", "4a", 0.0006, 0.253, 0.5006], ["Zn", "4a", 0.0012, 0.4199, 0.0014], ["Te", "4a", 0.3633, 0.4159, 0.1189], ["Te", "4a", 0.3799, 0.2421, 0.6199], ["Te", "4a", 0.3824, 0.077, 0.1364]], "relaxed_in": "r²SCAN+rVV10", "starting_structure": "a calculated one from the Alexandria database"}, "values": {"conductivity_W_per_m_K": null}, "ground_state": {"method": "r²SCAN+rVV10", "program": "dft", "energy_above_hull_meV_per_atom": 14, "magnetic_order": "none"}, "notes_on_the_results": {"notes": ["The conductivity isn't settled, since in displacements as large as thermal motion's at 600 K the cubic forces are 31.3% of the harmonic ones, and we trust force constants of the lattice at rest only up to 30%. Its phonons' widths are on average 2.9% of their frequencies. The fitted force constants give no imaginary phonon.", "The solution itself came to 4.24 W/(m K), as a mean over directions. That and the figures below may be far off, and count as no values. In our tests, crystals that were too anharmonic mostly came out at 0.4 to 0.9 times their measured conductivities, but CuI at 4 times. The force constants were fitted to the forces in 142 randomly displaced supercells, with Born charges found by perturbation theory with r²SCAN.", "By direction, the solution came to 4.42 W/(m K) along a, 3.99 along b and 4.44 along c, and its principal values are 3.99, 4.16 and 4.57. The lowest lies along b.", "The heat capacity is 1.29 MJ/(m³ K). In displacements as large as classical thermal motion's, the cubic forces are 31% of the harmonic ones. The strongest bonds set that figure, which says little of a loosely held atom. Over all the modes, most of which carry little heat, the phonons' widths are on average 2.9% of their frequencies, and would be 1.0% without four-phonon scattering. Four-phonon collisions make 30% of the scattering of those that carry the heat.", "Half of the heat is carried by phonons below 28 cm⁻¹, and nine tenths below 70, in a spectrum that reaches 286 and whose widest gap runs from 177 to 238. Half is carried by free paths of over 100 nm, in modes that hold 0.74% of the heat capacity. Half is carried by phonons that are faster than 2.0 km/s, and half by those that live longer than 51 ps. These medians follow whichever modes still carry the heat, so more scattering can raise them.", "By frequency, 24% of the heat is carried below 20 cm⁻¹, and from there, in steps of 10 cm⁻¹, the shares are 30, 19, 8, 5, 4, 4 and 3%, with 3% above 90. By branch, counted from the lowest at each wavevector, the first 6 carry 26, 29, 22, 2, 2 and 1%, and the other 30 together 17%.", "These are the 8 modes with the largest shares of the heat on this mesh of 810 wavevectors, each with its number of equivalent wavevectors, its frequency, speed and lifetime, and their joint share: branch 3 at q = (0, 1/5, 1/9), ×4, 27 cm⁻¹, 3.7 km/s, 94 ps, 2.6%; branch 3 at q = (0, 1/5, 0), ×2, 19 cm⁻¹, 3.8 km/s, 150 ps, 2.6%; branch 3 at q = (1/9, 0, 0), ×2, 21 cm⁻¹, 4.1 km/s, 130 ps, 2.5%; branch 3 at q = (1/9, 1/5, −1/9), ×4, 31 cm⁻¹, 3.9 km/s, 73 ps, 2.3%; branch 3 at q = (0, 0, 1/9), ×2, 21 cm⁻¹, 4.1 km/s, 110 ps, 2.3%; branch 3 at q = (1/9, 1/5, 0), ×4, 27 cm⁻¹, 3.7 km/s, 78 ps, 2.2%; branch 2 at q = (0, 1/5, 0), ×2, 11 cm⁻¹, 2.3 km/s, 280 ps, 1.8%; branch 3 at q = (1/9, 0, −1/9), ×2, 21 cm⁻¹, 3.5 km/s, 100 ps, 1.5%. The modes nearest Γ also stand for the longer waves that the mesh misses, so their shares, and those of the lowest frequencies, depend on the mesh. The four-phonon rates are sampled at random, so the lifetime and share of a mode that is scattered mostly that way can be far off.", "It would be 48% higher without four-phonon scattering, 1% higher with one isotope of each element, and the same by relaxation times. Tunnelling between modes gives 4% of it, or 0.16 W/(m K), which is left out of the shares of the heat above. Our own correction for the longest sound waves, which phono3py's mesh samples poorly, gives 13% of the conductivity. In grains of 100 nm, whose walls scatter every phonon, it is 2.25 W/(m K), or 53% as much. Of the heat in those grains, tunnelling aside, half is carried below 38 cm⁻¹ and nine tenths below 83, and the lowest three branches carry 59%. With the bulk crystal's tunnelling, the conductivity within such a grain is 2.31 W/(m K) along a, 2.09 along b and 2.36 along c. Tunnelling isn't calculated again for the mean values without four-phonon scattering, with one isotope of each element and in grains, but is held at 0.16 W/(m K).", "By the fitted force constants, the lowest optical mode at Γ is 40 cm⁻¹, moving the atoms mostly along a, with 75% of its kinetic energy on Te (28% on Te1 and 26% on Te2) and 16% on Zn; and the lowest mode of the waves that double the cell, at q = (0, 0, 1/2), is 31 cm⁻¹, moving the atoms mostly along a, with 76% of its kinetic energy on Te (27% on Te1 and 26% on Te2) and 14% on Zn. Under 40 cm⁻¹ the fit can be off by tens of cm⁻¹, and can hide a weak instability.", "A separate calculation of its harmonic spectrum, by frozen waves, found no imaginary mode at its own wavevectors."]}, "run_times": {"this_property": ["Drawing of randomly displaced supercells: 2 s on 4 vCPUs (AMD EPYC).", "r²SCAN+rVV10 single point, 129 runs: from 6 s (36 atoms, 6 k-points) to 70 s (60 atoms, 12 k-points) on 16 vCPUs, summing to 41 min.", "r²SCAN+rVV10 single point, 12 runs: from 18 s (36 atoms, 6 k-points) to 1.8 min (60 atoms, 6 k-points) on 4 vCPUs, summing to 11 min.", "r²SCAN+rVV10 single point, 5 runs: from 3 s (60 atoms, 6 k-points) to 4 s (48 atoms, 12 k-points) on one H100 GPU, summing to 17 s.", "r²SCAN DFPT permittivity and Born charges with their ground state (12 atoms, 36 k-points, further k-points of its own for the field's response): 7.0 min on 4 vCPUs (Intel Xeon Platinum 8259CL).", "phono3py and FourPhonon, phonon Boltzmann transport with three-phonon scattering and randomly sampled four-phonon processes, after a fit of force constants to given forces (12 atoms, 810 three-phonon q-points): 7.5 min on 16 vCPUs (Intel Xeon).", "Together these used 14 vCPU-hours and 17 s of an H100."]}}